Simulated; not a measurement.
{"formula": "Pd3Pt5", "space_group": "P4/mmm", "property": "magnetic ground state among collinear orders", "method": {"name": "r²SCAN", "program": "dft", "known_error": "On metals with no moment on V to Ni or in an f shell in our tests, it told rightly whether a magnet has a net moment or is an antiferromagnet in 4 of 7, gave moments to 7 of 18 that have no magnetic order, and made weak magnets' moments several times too large. Its competing phases and elements may have used any of our builds. Put on one zero, their energies agreed within 0.13 meV per atom in nine of ten, but about one magnetic run in fifty ended in another state."}, "notes": ["The moments are spins alone, and a site's is that within a sphere whose radius is about 0.4 of its atom's shortest bond.", "A label such as Pd1 counts that element's sites, in the structure's order."], "caution": "Some of these results are doubtful; see the notes after them.", "structure": {"cell": {"a": 2.771, "c": 15.78}, "sites": [["Pd", "1a", 0, 0, 0], ["Pd", "2h", 0.5, 0.5, 0.3753], ["Pt", "1b", 0, 0, 0.5], ["Pt", "2g", 0, 0, 0.2506], ["Pt", "2h", 0.5, 0.5, 0.1249]], "relaxed_in": "r²SCAN", "starting_structure": "a calculated one from the Alexandria database"}, "values": {"magnetic_order": "ferromagnetic", "kind_of_order_is_decided_in_this_method": false, "net_moment_μB_per_formula_unit": 2.43, "magnetisation_T": 0.23, "site_moments_μB": {"Pd1": 0.31, "Pd2": 0.32, "Pt1": 0.32, "Pt2": 0.32, "Pt3": 0.31}, "spin_polarisation_at_fermi_level_percent": -24, "list_of_orders": [{"order": "parallel spins", "energy_meV_per_magnetic_atom": 0}, {"order": "no moments", "energy_meV_per_magnetic_atom": 1.6}]}, "ground_state": {"method": "r²SCAN", "program": "dft", "energy_above_hull_meV_per_atom": 13}, "notes_on_the_results": {"notes": ["By their coarse meshes of k-points, the list's energies can be several meV off.", "The polarisation is averaged over about 0.1 eV, and is negative since it favours the minority spin.", "The crystal lies 13 meV per atom above another structure of this formula, one from Alexandria in space group R-3m.", "The magnetic order is undecided, since the lowest states are too close to rank with confidence. One of them has no moments, and the values are for another. DFT often gives a metal weak moments that the real one lacks, so this one's may not be real.", "This is the lowest state found from ten collinear starts. The list's distances and energies, per Pd or Pt atom, are from rougher runs with fewer k-points, on the structure relaxed from parallel spins. With the two compared states relaxed and with the full k-points, the best other state lies 2.3 meV per Pd or Pt atom higher.", "Its bands and formation energy have no values with spin–orbit coupling, since the further runs for that didn't find the crystal's magnetic state again.", "The ground state leaves out spin–orbit coupling, which is strong on Pt, and can change or remove the moments, and with them the order and any gap."]}}